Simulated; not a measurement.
{"formula": "Ba3B10O17Br2", "space_group": "C2/c", "property": "refractive index and optical absorption", "method": {"name": "r²SCAN by independent particles, moved to HSE06's gap, without excitons, local fields, phonons or spin–orbit coupling", "program": "dft", "known_error": "In our tests on 54 crystals with direct gaps over 1.2 eV, it missed the refractive index measured below the gap by 3% on average, while Abbe numbers were about a quarter too high, and absorption near the edge was often only half the measured."}, "notes": ["The remaining notes are on the crystal's structure and ground state.", "The gap in r²SCAN is typically 20 to 30% too narrow, by our tests."], "structure": {"cell": {"a": 11.688, "b": 6.669, "c": 22.548, "beta": 102.76}, "sites": [["Ba", "4e", 0, 0.1481, 0.25], ["Ba", "8f", 0.1132, 0.2808, 0.0557], ["B", "8f", 0.0244, 0.3324, 0.8093], ["B", "8f", 0.0318, 0.2211, 0.9129], ["B", "8f", 0.113, 0.4426, 0.3923], ["B", "8f", 0.1641, 0.087, 0.4276], ["B", "8f", 0.1791, 0.1779, 0.5708], ["O", "4e", 0, 0.727, 0.25], ["O", "8f", 0.0038, 0.1876, 0.8485], ["O", "8f", 0.0543, 0.4314, 0.9295], ["O", "8f", 0.0617, 0.1381, 0.5586], ["O", "8f", 0.0713, 0.4844, 0.3275], ["O", "8f", 0.0841, 0.2268, 0.4017], ["O", "8f", 0.1405, 0.1044, 0.9417], ["O", "8f", 0.2175, 0.3625, 0.5553], ["O", "8f", 0.2422, 0.469, 0.409], ["Br", "8f", 0.2252, 0.4223, 0.1943]], "relaxed_in": "r²SCAN", "starting_structure": "a measured one from the Crystallography Open Database"}, "values": {"refractive_index_at_long_wavelengths": 1.68, "electronic_permittivity": 2.82, "refractive_index_at_589_nm": 1.7, "refractive_index_at_589_nm_by_polarisation": {"at 17° from c": 1.68, "at 30° from a": 1.71, "along b": 1.71}, "birefringence_at_long_wavelengths": 0.031, "birefringence_at_589_nm": 0.031, "abbe_number": 54, "onset_of_direct_absorption_at_1_per_μm_eV": 6.02, "onset_above_band_gap_eV": 0.17, "onset_of_direct_absorption_at_10_per_μm_eV": 6.75, "direct_absorption_at_589_nm_per_μm": 0, "efficiency_of_an_ideal_solar_cell_0.5_μm_thick_by_direct_absorption_percent": 0.0}, "ground_state": {"method": "r²SCAN", "program": "dft", "energy_above_hull_meV_per_atom": 0, "magnetic_order": "none"}, "notes_on_the_results": {"notes": ["Every transition is moved up by 0.68 eV, which makes the least direct gap 5.85 eV, as in HSE06. That is also its band gap.", "The transition across r²SCAN's least direct gap, at Γ, is weak: its Kane energy 2|p|²/m is 0.73 eV, as a mean over polarisations. That is summed over the 2 transitions within about 0.03 eV of the lowest. The first transition at that point whose mean Kane energy is 1 eV or more lies 0.45 eV higher.", "Some polarisation reaches 1 per μm at 5.88 eV, and at 6.27 eV all of them do, a spread of 0.39 eV. The first polarisation lies along b and the last at 7° from c, 90° apart.", "Up to 13 eV, the mean ε₂, smoothed by 0.1 eV, has peaks of 2.1 at 7.8 eV and 3.1 at 9.7 eV.", "The onsets share the error of HSE06's gap. In our tests on crystals other than halides to which it gave 4 to 6 eV, HSE06 missed 14 measured band gaps by 0.4 eV on average, nearly always too narrow, and 28 edges of absorption by as much, either way."]}, "run_times": {"this_property": ["HSE06 single point with band energies (64 atoms, 9 k-points, bands at 5 k-points): 33 s on 32 vCPUs (AMD EPYC).", "r²SCAN single point with independent-particle optics (64 atoms, 25 k-points, 391 bands, k·p interpolation between the k-points): 71 s on 16 vCPUs (AMD EPYC).", "r²SCAN single point with independent-particle optics (64 atoms, 25 k-points, 1 k-point for the optics, 147 empty bands): 32 s on 16 vCPUs (AMD EPYC).", "Together these used 45 vCPU-minutes."]}}